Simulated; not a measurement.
{"material": "amorphous Tm₂O₃ on monolayer MoSe₂", "family": "amorphous insulators on monolayer channels", "design": {"channel": "MoSe2", "host": "Tm", "guest": null, "share": 0.4, "nitrogen": 0}, "what": "one periodic stack of amorphous Tm₂O₃ and monolayer MoSe₂, with two interfaces", "formula": "Mo12Tm46H8O73Se24", "method": "A stack is periodic, with one perfect trigonal prismatic sheet of 12 formula units between the two faces of a film of the insulator. The film was melted and quenched alone by the learned potential PET-MAD, with every mass set to 25 u, and four hydrogens on each face, which extra anions balance (two H₂O in an oxide). Restraints kept it within 21 Å, the anions apart, and each hydrogen on an anion near its face. That potential, with D3's dispersion, laid the sheet on the film and set the stack's height. Then r²SCAN+rVV10 relaxed its atoms for up to about eight steps at Γ, and r²SCAN at one other k-point lined up the sheet and the film's middle by the potentials at their atoms. The insulator's edges are medians over 6 cells of the glass alone, which PET-MAD quenched and r²SCAN relaxed. They are from PBE0 with 1/ε∞ of exact exchange, in one snapshot of PET-MAD's zero-point and 300 K vibrations. The sheet is cut from the 2H crystal, as r²SCAN+rVV10 relaxes that. Its edges are the free sheet's in HSE06, each moved as spin–orbit coupling moves r²SCAN's. The code is our DFT code, but for the crystal, the spin–orbit shifts and the glass's ε∞, which are VASP's.", "check_against_measurements": {"summary": "This method failed its check, against 20 barriers for holes by photoemission on MoS₂ and WS₂ of one or more layers. A change of insulator was 1.31 eV off (root mean square), where 0.5 was allowed and predicting no change gives 1.28. The values were 1.0 eV off, and the worst, one each of TiO₂ and ZnO, 2.5 eV. Three changes of channel on silica were 0.95 eV off, against 0.57. Six conduction edges by internal photoemission were from 0.4 eV too low to 1.4 eV too high. These figures are from before hydrogen was tethered to the anions in the melt. The channel's gap, which the barrier for electrons subtracts, is unchecked, as are the density, the permittivity and the bonds.", "properties": {}}, "known_limit": "Where our DFT code holds a lanthanide's 4f shell in the core, it uses pslibrary's PAW files with an added f projector. That projector was set by agreement with VASP, so a repeat in VASP isn't wholly independent.", "caveats": ["The barriers rest on the dipoles of the film's faces, which the potential and the assumed amount of hydrogen set, and the standard errors leave that out. The potential feels no long-range field, and nothing keeps a film unpolarised. So a stack's barriers are for the film's middle, between faces whose own can differ by 2 eV. An insulator that is grown on a sheet may meet it quite differently, and its screening of the sheet's gap isn't included.", "A stack has a gap if r²SCAN gives it over 0.3 eV at its one k-point. The others are averaged in, and the mean is unsound if they are the majority.", "The learned potential treated Tm as Lu. DFT has Tm with its 4f shell in the core, so the edges leave out any 4f levels.", "By our own rule, a cell is partly crystallised if its cations' strongest Bragg peak is over half a perfect crystal's. Glassy ones have 0.15 to 0.4 of it, and some lie between.", "The hybrid's gaps of these glasses can miss those of real films by about 2 eV either way. Silica's is 9.9 eV against a measured 8.9 (Afanas'ev and Stesmans, 2000).", "The quick quench leaves defects in some films, such as molecules of water, or silicon with under four anions."], "this_stack": {"electron_barrier_ev": 3.18, "hole_barrier_ev": 0.677, "r2scan_gap_at_one_k_point_ev": 1.416}, "mean_of_all_stacks": {"electron_barrier_ev": 2.892, "hole_barrier_ev": 0.966, "percent_with_a_gap": 100.0}, "partly_crystallised": false, "strongest_bragg_peak_of_the_cations": 0.298, "closest_pair_across_without_hydrogen": {"atoms": "Se–O", "angstrom": 3.01}, "hydrogens_on_no_anion": 0, "oxygens_with_two_or_more_hydrogens": 0, "quench_ps": 14.7, "structure_from_learned_potential": {"lattice_angstrom": [[11.46, 0.0, 0.0], [-5.73, 9.924, 0.0], [0.0, 0.0, 24.002]], "sites_fractional": [["Mo", 0.1713, 0.6635, 0.0564], ["Se", 0.8389, 0.331, 0.9874], ["Se", 0.8383, 0.3324, 0.1252], ["Mo", 0.337, 0.9982, 0.0555], ["Se", 0.0045, 0.6655, 0.9886], ["Se", 0.0047, 0.6649, 0.1252], ["Mo", 0.172, 0.1643, 0.0553], ["Se", 0.8387, 0.8318, 0.9878], ["Se", 0.8374, 0.8318, 0.1245], ["Mo", 0.3373, 0.498, 0.0557], ["Se", 0.0054, 0.1651, 0.987], ["Se", 0.0066, 0.166, 0.1246], ["Mo", 0.505, 0.8314, 0.057], ["Se", 0.1706, 0.4976, 0.9867], ["Se", 0.1715, 0.4981, 0.1254], ["Mo", 0.5044, 0.3317, 0.0546], ["Se", 0.1707, 0.9977, 0.9862], ["Se", 0.1723, 0.9991, 0.125], ["Mo", 0.6708, 0.6651, 0.0557], ["Se", 0.3377, 0.3324, 0.9859], ["Se", 0.3379, 0.331, 0.1236], ["Mo", 0.8398, 0.9993, 0.0567], ["Se", 0.5043, 0.6658, 0.9868], ["Se", 0.5045, 0.6641, 0.1253], ["Mo", 0.6715, 0.1661, 0.0564], ["Se", 0.3377, 0.8301, 0.9876], ["Se", 0.3377, 0.8323, 0.1251], ["Mo", 0.8384, 0.498, 0.0556], ["Se", 0.5041, 0.1634, 0.9864], ["Se", 0.5039, 0.1657, 0.1244], ["Mo", 0.0061, 0.8333, 0.0565], ["Se", 0.6717, 0.5, 0.9866], ["Se", 0.6726, 0.4979, 0.1229], ["Mo", 0.0059, 0.3323, 0.0562], ["Se", 0.6735, 0.9989, 0.9898], ["Se", 0.6719, 1.0, 0.1258], ["Tm", 0.0474, 0.7831, 0.7826], ["Tm", 0.9243, 0.6974, 0.4724], ["O", 0.6786, 0.8634, 0.373], ["Tm", 0.8039, 0.7176, 0.7052], ["Tm", 0.0213, 0.1086, 0.819], ["O", 0.8598, 0.1008, 0.5816], ["O", 0.3363, 0.205, 0.3062], ["O", 0.4479, 0.0079, 0.5731], ["O", 0.1503, 0.49, 0.6158], ["O", 0.8621, 0.0638, 0.7579], ["Tm", 0.5558, 0.3877, 0.4702], ["Tm", 0.453, 0.6643, 0.7199], ["O", 0.657, 0.0115, 0.4721], ["O", 0.1283, 0.9559, 0.3432], ["O", 0.2045, 0.2382, 0.605], ["Tm", 0.8348, 0.9472, 0.4428], ["O", 0.285, 0.5833, 0.8505], ["O", 0.977, 0.2267, 0.6771], ["O", 0.0796, 0.9777, 0.7796], ["O", 0.1774, 0.7027, 0.7671], ["Tm", 0.6564, 0.6679, 0.3892], ["Tm", 0.6591, 0.0743, 0.5643], ["O", 0.8727, 0.8113, 0.253], ["O", 0.2981, 0.8156, 0.3264], ["Tm", 0.3275, 0.4838, 0.379], ["Tm", 0.005, 0.7857, 0.6025], ["O", 0.57, 0.0235, 0.3403], ["O", 0.6618, 0.114, 0.7766], ["O", 0.8971, 0.8314, 0.5276], ["O", 0.0471, 0.3102, 0.8043], ["O", 0.3628, 0.9895, 0.8054], ["Tm", 0.7527, 0.4485, 0.6283], ["O", 0.6182, 0.2492, 0.489], ["Tm", 0.0264, 0.0632, 0.5707], ["O", 0.6692, 0.3455, 0.8755], ["Tm", 0.1279, 0.1355, 0.3302], ["O", 0.2739, 0.2801, 0.7317], ["Tm", 0.4854, 0.8089, 0.3266], ["Tm", 0.1913, 0.3588, 0.6745], ["O", 0.1679, 0.9911, 0.5529], ["Tm", 0.2288, 0.1064, 0.4665], ["Tm", 0.3538, 0.1137, 0.6013], ["Tm", 0.6837, 0.9358, 0.8004], ["O", 0.4882, 0.5278, 0.772], ["Tm", 0.093, 0.5185, 0.8145], ["O", 0.9789, 0.1066, 0.2649], ["O", 0.8361, 0.9734, 0.8646], ["O", 0.7234, 0.6048, 0.3183], ["O", 0.9104, 0.4266, 0.6718], ["O", 0.9867, 0.6076, 0.3429], ["Tm", 0.4855, 0.3875, 0.7094], ["O", 0.7809, 0.6489, 0.6196], ["O", 0.5872, 0.8412, 0.5681], ["Tm", 0.6481, 0.6842, 0.2528], ["O", 0.4191, 0.5086, 0.6556], ["O", 0.8343, 0.2841, 0.4182], ["O", 0.6384, 0.864, 0.2615], ["Tm", 0.1278, 0.5919, 0.5352], ["O", 0.8385, 0.6836, 0.7919], ["O", 0.3505, 0.0641, 0.6878], ["Tm", 0.4745, 0.9802, 0.7151], ["Tm", 0.6962, 0.7295, 0.5606], ["O", 0.878, 0.7963, 0.4049], ["O", 0.1077, 0.71, 0.8618], ["O", 0.4801, 0.8267, 0.7749], ["Tm", 0.4017, 0.4057, 0.579], ["O", 0.1687, 0.7391, 0.6005], ["Tm", 0.288, 0.1178, 0.771], ["O", 0.3864, 0.6864, 0.4044], ["O", 0.3656, 0.7747, 0.6775], ["O", 0.5461, 0.465, 0.2337], ["O", 0.9305, 0.0972, 0.3756], ["O", 0.4798, 0.605, 0.3162], ["O", 0.6438, 0.0441, 0.6594], ["O", 0.2099, 0.2638, 0.4035], ["Tm", 0.8354, 0.4007, 0.3507], ["O", 0.0282, 0.1011, 0.4819], ["Tm", 0.2904, 0.4116, 0.8083], ["O", 0.3349, 0.6816, 0.5225], ["O", 0.5172, 0.2764, 0.7803], ["O", 0.9254, 0.9161, 0.6397], ["Tm", 0.9509, 0.3181, 0.6043], ["O", 0.2321, 0.2163, 0.8399], ["Tm", 0.3445, 0.0218, 0.3366], ["O", 0.0075, 0.7351, 0.6921], ["Tm", 0.724, 0.4715, 0.7983], ["O", 0.223, 0.5101, 0.7362], ["O", 0.5453, 0.9547, 0.8717], ["O", 0.7641, 0.2931, 0.5773], ["Tm", 0.5242, 0.3855, 0.3181], ["O", 0.8433, 0.263, 0.291], ["O", 0.0108, 0.3773, 0.5111], ["Tm", 0.8257, 0.3851, 0.4951], ["O", 0.1025, 0.6899, 0.4604], ["Tm", 0.5509, 0.1482, 0.8368], ["Tm", 0.9472, 0.7637, 0.3271], ["O", 0.7707, 0.5117, 0.4441], ["Tm", 0.3872, 0.8092, 0.5933], ["O", 0.3695, 0.2575, 0.5145], ["O", 0.8835, 0.4332, 0.7921], ["O", 0.7006, 0.4952, 0.71], ["O", 0.1277, 0.4544, 0.3817], ["O", 0.575, 0.5274, 0.5322], ["Tm", 0.0242, 0.2727, 0.4333], ["Tm", 0.8724, 0.2654, 0.7457], ["O", 0.6244, 0.2979, 0.3558], ["Tm", 0.7728, 0.042, 0.3109], ["O", 0.661, 0.7497, 0.4719], ["Tm", 0.1333, 0.6274, 0.6809], ["O", 0.3767, 0.0715, 0.4202], ["O", 0.511, 0.3264, 0.6233], ["Tm", 0.8114, 0.0077, 0.6704], ["O", 0.9181, 0.5746, 0.5491], ["Tm", 0.5112, 0.7999, 0.4753], ["Tm", 0.1733, 0.6611, 0.384], ["Tm", 0.6016, 0.1331, 0.4184], ["O", 0.4969, 0.459, 0.3999], ["Tm", 0.3369, 0.7928, 0.8367], ["O", 0.6781, 0.8092, 0.7155], ["H", 0.4762, 0.412, 0.2073], ["H", 0.9135, 0.9026, 0.2397], ["H", 0.9937, 0.1266, 0.2257], ["H", 0.924, 0.2914, 0.2696], ["H", 0.7374, 0.3661, 0.9031], ["H", 0.8269, 0.9305, 0.9], ["H", 0.5725, 0.9527, 0.9095], ["H", 0.0769, 0.7095, 0.8992]]}, "structure_after_r2scan": {"lattice_angstrom": [[11.46, 0.0, 0.0], [-5.73, 9.924, 0.0], [0.0, 0.0, 24.002]], "sites_fractional": [["Mo", 0.1956, 0.6583, 0.0574], ["Se", 0.8622, 0.3264, 0.9873], ["Se", 0.862, 0.3257, 0.1258], ["Mo", 0.3608, 0.9921, 0.0565], ["Se", 0.028, 0.6587, 0.9897], ["Se", 0.028, 0.6592, 0.1265], ["Mo", 0.1954, 0.1588, 0.0549], ["Se", 0.8622, 0.8255, 0.9876], ["Se", 0.8622, 0.8274, 0.1252], ["Mo", 0.3612, 0.4926, 0.0561], ["Se", 0.0286, 0.1599, 0.9861], ["Se", 0.0302, 0.1602, 0.1245], ["Mo", 0.5287, 0.8273, 0.0572], ["Se", 0.1951, 0.4931, 0.9868], ["Se", 0.1952, 0.4915, 0.1262], ["Mo", 0.529, 0.327, 0.0555], ["Se", 0.1948, 0.9914, 0.9863], ["Se", 0.1955, 0.9941, 0.1257], ["Mo", 0.6954, 0.6594, 0.0568], ["Se", 0.3622, 0.3272, 0.9856], ["Se", 0.3603, 0.324, 0.1237], ["Mo", 0.8623, 0.9935, 0.0563], ["Se", 0.529, 0.6607, 0.9874], ["Se", 0.5282, 0.6601, 0.1259], ["Mo", 0.6948, 0.1598, 0.0565], ["Se", 0.3602, 0.8242, 0.9876], ["Se", 0.3618, 0.8268, 0.1265], ["Mo", 0.8607, 0.4921, 0.0568], ["Se", 0.527, 0.1581, 0.9869], ["Se", 0.528, 0.1603, 0.1255], ["Mo", 0.0293, 0.8272, 0.057], ["Se", 0.6957, 0.495, 0.987], ["Se", 0.6957, 0.4919, 0.1255], ["Mo", 0.0293, 0.3269, 0.0562], ["Se", 0.6963, 0.9935, 0.9889], ["Se", 0.6962, 0.9945, 0.1264], ["Tm", 0.0434, 0.7831, 0.7821], ["Tm", 0.9071, 0.6933, 0.4709], ["O", 0.6687, 0.8722, 0.3697], ["Tm", 0.797, 0.7148, 0.7045], ["Tm", 0.0171, 0.1103, 0.8194], ["O", 0.8542, 0.0983, 0.5812], ["O", 0.3232, 0.206, 0.3018], ["O", 0.4393, 0.0041, 0.5783], ["O", 0.1469, 0.4889, 0.6146], ["O", 0.8595, 0.0651, 0.7584], ["Tm", 0.5363, 0.3724, 0.4614], ["Tm", 0.4492, 0.6627, 0.7183], ["O", 0.6597, 0.0142, 0.4727], ["O", 0.1246, 0.9638, 0.3511], ["O", 0.2063, 0.2297, 0.6071], ["Tm", 0.8301, 0.9538, 0.4436], ["O", 0.2781, 0.5827, 0.8534], ["O", 0.9744, 0.2257, 0.6767], ["O", 0.0785, 0.9794, 0.783], ["O", 0.178, 0.7064, 0.7669], ["Tm", 0.6445, 0.6772, 0.3865], ["Tm", 0.6514, 0.0724, 0.5657], ["O", 0.8671, 0.8246, 0.2534], ["O", 0.2883, 0.8265, 0.3204], ["Tm", 0.3146, 0.5026, 0.3752], ["Tm", 0.9962, 0.7809, 0.6013], ["O", 0.5606, 0.0338, 0.3359], ["O", 0.6571, 0.1102, 0.7763], ["O", 0.8873, 0.8324, 0.5263], ["O", 0.0428, 0.3107, 0.8046], ["O", 0.3625, 0.9921, 0.8105], ["Tm", 0.7444, 0.4455, 0.6282], ["O", 0.6037, 0.2399, 0.4894], ["Tm", 0.0217, 0.0629, 0.5697], ["O", 0.6795, 0.3458, 0.88], ["Tm", 0.1153, 0.1384, 0.33], ["O", 0.2699, 0.2803, 0.7351], ["Tm", 0.476, 0.8201, 0.3208], ["Tm", 0.189, 0.3566, 0.6745], ["O", 0.1593, 0.9798, 0.5567], ["Tm", 0.2156, 0.0633, 0.4727], ["Tm", 0.3441, 0.11, 0.6071], ["Tm", 0.6802, 0.9305, 0.7987], ["O", 0.4849, 0.5285, 0.7712], ["Tm", 0.0896, 0.5189, 0.8129], ["O", 0.9628, 0.1055, 0.264], ["O", 0.8311, 0.9711, 0.8658], ["O", 0.7156, 0.6041, 0.3176], ["O", 0.9069, 0.4266, 0.6721], ["O", 0.9795, 0.6215, 0.3494], ["Tm", 0.48, 0.3825, 0.7094], ["O", 0.7697, 0.6453, 0.6189], ["O", 0.5772, 0.8373, 0.5665], ["Tm", 0.643, 0.6927, 0.252], ["O", 0.4152, 0.5039, 0.6541], ["O", 0.8206, 0.2868, 0.4164], ["O", 0.6346, 0.8748, 0.2573], ["Tm", 0.1174, 0.5911, 0.5327], ["O", 0.8334, 0.6843, 0.7922], ["O", 0.3539, 0.0734, 0.6936], ["Tm", 0.4734, 0.9793, 0.7147], ["Tm", 0.6838, 0.7221, 0.558], ["O", 0.864, 0.7986, 0.4039], ["O", 0.1026, 0.7096, 0.8618], ["O", 0.474, 0.8241, 0.7748], ["Tm", 0.3986, 0.3987, 0.5759], ["O", 0.1582, 0.7319, 0.6004], ["Tm", 0.2876, 0.1204, 0.7767], ["O", 0.384, 0.7102, 0.3994], ["O", 0.3606, 0.7734, 0.6771], ["O", 0.5435, 0.4743, 0.2303], ["O", 0.9185, 0.1016, 0.3755], ["O", 0.4711, 0.6141, 0.3109], ["O", 0.6443, 0.0465, 0.6604], ["O", 0.1922, 0.2919, 0.3887], ["Tm", 0.8085, 0.4207, 0.3584], ["O", 0.0342, 0.098, 0.4783], ["Tm", 0.2882, 0.4137, 0.8091], ["O", 0.3237, 0.6805, 0.5177], ["O", 0.5152, 0.2791, 0.7855], ["O", 0.9217, 0.9141, 0.6389], ["Tm", 0.9455, 0.3178, 0.6044], ["O", 0.2279, 0.2198, 0.8442], ["Tm", 0.3446, 0.0333, 0.335], ["O", 0.0001, 0.7327, 0.692], ["Tm", 0.719, 0.4718, 0.7996], ["O", 0.2201, 0.5096, 0.7366], ["O", 0.5471, 0.9524, 0.8726], ["O", 0.7552, 0.29, 0.5789], ["Tm", 0.5039, 0.3917, 0.3171], ["O", 0.8234, 0.278, 0.296], ["O", 0.9983, 0.3743, 0.5111], ["Tm", 0.8106, 0.3788, 0.4965], ["O", 0.1024, 0.7229, 0.4649], ["Tm", 0.5547, 0.1484, 0.8382], ["Tm", 0.9429, 0.7752, 0.3279], ["O", 0.7624, 0.5015, 0.4391], ["Tm", 0.3768, 0.8015, 0.5922], ["O", 0.3536, 0.2436, 0.5095], ["O", 0.8772, 0.4304, 0.7937], ["O", 0.6956, 0.4913, 0.711], ["O", 0.1223, 0.4849, 0.3942], ["O", 0.5713, 0.5171, 0.5265], ["Tm", 0.0163, 0.284, 0.4307], ["Tm", 0.8667, 0.2642, 0.7447], ["O", 0.589, 0.2983, 0.3644], ["Tm", 0.7652, 0.0552, 0.3113], ["O", 0.6507, 0.7494, 0.4698], ["Tm", 0.1268, 0.6243, 0.6805], ["O", 0.369, 0.0509, 0.4212], ["O", 0.5064, 0.3228, 0.6229], ["Tm", 0.811, 0.0077, 0.6701], ["O", 0.9064, 0.5723, 0.5466], ["Tm", 0.5042, 0.8043, 0.4736], ["Tm", 0.1727, 0.6899, 0.3882], ["Tm", 0.5955, 0.1278, 0.4191], ["O", 0.4792, 0.4699, 0.3976], ["Tm", 0.3342, 0.7941, 0.837], ["O", 0.6749, 0.8117, 0.7167], ["H", 0.4677, 0.4191, 0.2067], ["H", 0.8994, 0.9189, 0.2448], ["H", 0.9803, 0.1313, 0.2254], ["H", 0.8989, 0.3186, 0.2708], ["H", 0.767, 0.3662, 0.8932], ["H", 0.8249, 0.9119, 0.8955], ["H", 0.587, 0.9514, 0.9078], ["H", 0.0659, 0.7069, 0.8981]]}, "definitions": "The barrier for holes is the channel's valence edge less the insulator's, and that for electrons is the insulator's conduction edge less the channel's. By our own rule, the glass's valence edge passes over one filled level for every 20 anions, which in oxides usually puts it 0.2 to 0.7 eV under the highest, and with nitrogen can put it further. Its conduction edge passes over up to as many empty levels that are spread over fewer than ten atoms.", "run_times": ["r²SCAN and HSE06 on the channel in our DFT code, 2 runs (3 to 12 atoms): 10 to 58 s each on 16 vCPUs (AMD EPYC).", "melt, quench and vibrations of the glass with PET-MAD, 6 runs (100 atoms): 1,040 to 2,305 s each on 4 vCPUs (AMD EPYC, Intel Xeon).", "r²SCAN relaxation of the glass in our DFT code, 6 runs (100 atoms): 101 to 878 s each on 16 vCPUs (AMD EPYC, Intel Xeon).", "levels of the glass in our DFT code, once with HSE06 and twice with dielectric-dependent PBE0, 6 runs (100 atoms): 205 to 472 s each on 16 vCPUs (AMD EPYC, Intel Xeon).", "melt and quench of the film with PET-MAD, 16 runs (127 atoms): 1,389 to 2,762 s each on 4 vCPUs (AMD EPYC).", "relaxation of the sheet on the film with PET-MAD and D3, 16 runs (163 atoms): 242 to 741 s each on 4 vCPUs (AMD EPYC, Intel Xeon).", "r²SCAN+rVV10 relaxation of the stack in our DFT code, 16 runs (163 atoms): 78 to 341 s each on 16 vCPUs (AMD EPYC, Intel Xeon)."]}